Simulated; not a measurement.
{"formula": "SrMnIrO6", "space_group": "P312", "property": "lattice thermal conductivity", "of": {"temperature_K": 600}, "method": {"name": "the phonons' Boltzmann equation with three-phonon, four-phonon and isotope scattering but none by spins, and wave-like tunnelling between branches, on forces from r²SCAN+U", "program": "The DFT code, phono3py 4.13 and FourPhonon 1.3, with our own scripts for the force constants", "known_error": "In our test of r²SCAN near 300 K on 44 crystals that are bonded in three dimensions, it lay typically 13% above single crystals' measured values and 50% above polycrystals', and one in ten was off by a factor of 2. None of those was a metal or a magnet, or held hydrogen."}, "notes": ["The crystal is taken as perfectly ordered, and any mixing of its elements on one kind of site, as in a solid solution, would usually lower the conductivity, and greatly if their masses differ widely.", "The conductivity is a mean over directions, for the perfect lattice as it is at 0 K, whether or not that survives to this temperature.", "The force constants were fitted to the forces in 78 randomly displaced supercells, with Born charges found by perturbation theory with PBEsol+U, on the crystal as relaxed in that, with a U of 2.5 eV on Ir and 3.9 eV on Mn.", "The forces are those of the antiferromagnetic state that was calculated, at 0 K. Heat that the spins carry is left out, and so is their scattering of phonons. That scattering would lower the lattice's part, above all where the spins are disordered. In our test at 300 K, MnF₂, MnO and MnTe, and NiO and Fe₂O₃ with a U, came out at 0.7 to 1.4 times their measured conductivities, but Cr₂O₃ at 3.4 times.", "The strongest bonds set the cubic forces' share, which says little of a loosely held atom.", "The carriers' medians are weighted by the heat that each mode carries, and that of the free path needn't be the product of the other two. These medians follow whichever modes still carry the heat, so more scattering can raise them.", "The carriers' speed along a direction is only its part that way, and the figures that name no direction are of the mean.", "Branches are counted from the lowest at each wavevector.", "The phonons' mesh has 1,089 wavevectors, and a listed mode's share of the heat is that of all its equivalent wavevectors together. The modes nearest Γ also stand for the longer waves that the mesh misses, so their shares, and those of the lowest frequencies, depend on the mesh.", "Tunnelling between branches is in the conductivity, and is left out of the shares of the heat and of the medians.", "The heat capacity and the diffusivity too are the vibrations' alone.", "Wavevectors q are in the reciprocal axes of the conventional cell.", "The values leave out spin–orbit coupling.", "The remaining notes are on the crystal's structure and ground state.", "The magnetic orders were compared without spin–orbit coupling, which is strong on Ir, and can change which is lowest.", "r²SCAN+U can choose the wrong magnetic order, or give one to a crystal that really has none."], "caution": "The crystal's structure or ground state is in some doubt; see the notes after the results.", "structure": {"cell": {"a": 5.08, "c": 5.366}, "sites": [["Sr", "1a", 0, 0, 0], ["Mn", "1d", "1/3", "2/3", 0.5], ["Ir", "1f", "2/3", "1/3", 0.5], ["O", "6l", 0.0045, 0.379, 0.6961]], "relaxed_in": "r²SCAN+U (U = 1.7 eV on Mn)", "starting_structure": "a calculated one from the Alexandria database"}, "values": {"conductivity_W_per_m_K": 3.4, "conductivity_by_axis_W_per_m_K": {"a": 4.1, "b": 4.1, "c": 2.1}, "isotopically_pure_conductivity_W_per_m_K": 3.4, "conductivity_in_100_nm_grains_W_per_m_K": 2.8, "conductivity_by_axis_within_one_100_nm_grain_W_per_m_K": {"a": 3.3, "b": 3.3, "c": 1.7}, "frequency_below_which_heat_is_carried_in_100_nm_grains_cm-1": {"50%": 73, "90%": 218}, "percent_of_heat_by_the_lowest_three_branches_in_100_nm_grains": 79, "lattice_thermal_diffusivity_mm2_per_s": 1.2, "isochoric_heat_capacity_MJ_per_m3_K": 2.86, "heat_carriers": {"median_free_path_nm": 13, "median_speed_km_per_s": 2.7, "median_lifetime_ps": 5.3, "percent_of_heat_capacity_that_carries_half_the_heat": 1.5}, "heat_carriers_along_the_best_direction": {"median_speed_km_per_s": 2.1, "median_lifetime_ps": 5.1, "percent_of_heat_capacity_that_carries_half_the_heat": 0.88}, "heat_carriers_along_the_worst_direction": {"median_speed_km_per_s": 1.6, "median_lifetime_ps": 5.7, "percent_of_heat_capacity_that_carries_half_the_heat": 0.78}, "frequency_below_which_heat_is_carried_cm-1": {"50%": 68, "90%": 166}, "percent_of_heat_by_frequency_cm-1": {"0 to 50": 30, "50 to 100": 49, "100 to 150": 9, "150 to 200": 3, "200 to 250": 2, "250 to 300": 2, "300 to 350": 2, "over 350": 3}, "percent_of_heat_by_branch": {"1": 22, "2": 27, "3": 35, "4": 2, "5": 2, "6": 3, "7 to 27": 10}, "modes_that_carry_the_most_heat": [{"branch": 3, "at": "q = (1/11, 0, 0)", "equivalent_wavevectors": 6, "frequency_cm-1": 42, "speed_km_per_s": 6.0, "lifetime_ps": 26, "percent_of_heat": 9.7}, {"branch": 1, "at": "q = (1/11, 0, 1/9)", "equivalent_wavevectors": 12, "frequency_cm-1": 26, "speed_km_per_s": 2.8, "lifetime_ps": 21, "percent_of_heat": 3.0}, {"branch": 3, "at": "q = (1/11, 0, 1/9)", "equivalent_wavevectors": 12, "frequency_cm-1": 50, "speed_km_per_s": 5.3, "lifetime_ps": 5.8, "percent_of_heat": 3.0}, {"branch": 3, "at": "q = (1/11, 1/11, 0)", "equivalent_wavevectors": 6, "frequency_cm-1": 70, "speed_km_per_s": 5.5, "lifetime_ps": 11, "percent_of_heat": 2.6}, {"branch": 3, "at": "q = (0, 0, 1/9)", "equivalent_wavevectors": 2, "frequency_cm-1": 30, "speed_km_per_s": 4.2, "lifetime_ps": 37, "percent_of_heat": 2.5}, {"branch": 2, "at": "q = (1/11, 0, 1/9)", "equivalent_wavevectors": 12, "frequency_cm-1": 28, "speed_km_per_s": 2.8, "lifetime_ps": 15, "percent_of_heat": 2.3}, {"branch": 3, "at": "q = (2/11, 0, 1/9)", "equivalent_wavevectors": 12, "frequency_cm-1": 84, "speed_km_per_s": 5.0, "lifetime_ps": 5.5, "percent_of_heat": 2.0}, {"branch": 3, "at": "q = (2/11, 0, 0)", "equivalent_wavevectors": 6, "frequency_cm-1": 81, "speed_km_per_s": 5.3, "lifetime_ps": 7.9, "percent_of_heat": 1.7}], "heat_capacity_weighted_anharmonic_linewidth_percent_of_frequency": 2.4, "cubic_forces_at_classical_thermal_displacements_percent_of_harmonic": 21, "four_phonon_percent_of_heat_carrying_phonons_scattering": 10, "tunnelling_percent_of_conductivity": 7}, "ground_state": {"method": "r²SCAN+U", "program": "dft", "energy_above_hull_meV_per_atom": 0, "magnetic_order": "antiferromagnetic"}, "notes_on_the_results": {"notes": ["The conductivity would be 11% higher without four-phonon scattering, and unchanged in the relaxation-time approximation.", "Our own correction for the longest sound waves, which phono3py's mesh samples poorly, gives 10% of the conductivity.", "The grains' walls are taken to scatter every phonon. The conductivity in grains includes 0.25 W/(m K) of tunnelling, which was calculated again with the walls' scattering added to the modes' widths. The values by axis within one grain include tunnelling.", "Tunnelling isn't calculated again for the mean values without four-phonon scattering and with one isotope of each element, but is held at 0.25 W/(m K).", "By the fitted force constants, the lowest optical mode at Γ is 123 cm⁻¹, moving the atoms mostly perpendicular to c, with 79% of its kinetic energy on Sr and 12% on Ir; and the lowest mode of the waves that double the cell, at L, is 50 cm⁻¹, moving the atoms mostly perpendicular to c, with 35% of its kinetic energy on Sr, 35% on Ir and 21% on O. A mode can be low because its atoms are heavy, so these shares needn't show which atom is held most loosely.", "A separate calculation of its harmonic spectrum, by frozen waves, found no imaginary mode at its own wavevectors.", "The remaining notes are on the crystal's structure and ground state.", "The crystal has moments on Ir, which has no U, and in our tests on such compounds the gap in r²SCAN+U was typically a third of HSE06's."]}, "run_times": {"this_property": ["Drawing of randomly displaced supercells: 2 s on 4 vCPUs (AMD EPYC).", "r²SCAN+U single point, 82 runs (spin-polarised): from 16 s (54 atoms, 2×2×2 k-mesh) to 70 s (90 atoms, 8 k-points) on 16 vCPUs, summing to 47 min.", "PBEsol+U single point, 7 runs (18 atoms, spin-polarised): from 11 s (48 k-points) to 28 s (256 k-points) on 4 vCPUs (AMD EPYC), summing to 2.3 min.", "PBEsol+U search for the lowest filling of the orbitals (18 atoms, 12 k-points, spin-polarised, light settings): 6 s on 4 vCPUs (AMD EPYC).", "PBEsol+U relaxation (18 atoms, 108 k-points, spin-polarised, 5 steps): 13 s on 16 vCPUs (AMD EPYC).", "PBEsol+U single point with band energies, 3 runs (18 atoms, 256 k-points, spin-polarised): from 12 s (bands at 16 k-points) to 23 s (bands at 87 k-points) on 16 vCPUs (AMD EPYC), summing to 48 s.", "PBEsol+U DFPT permittivity and Born charges with their ground state (18 atoms, 256 k-points, further k-points of its own for the field's response, spin-polarised): 46 s on 16 vCPUs (AMD EPYC).", "phono3py and FourPhonon, phonon Boltzmann transport with three-phonon scattering and randomly sampled four-phonon processes, after a fit of force constants to given forces (9 atoms, 1,089 three-phonon q-points): 4.8 min on 16 vCPUs (AMD EPYC).", "Together these used 14 vCPU-hours."]}}